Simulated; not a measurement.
{"subject": "Diffusion of one Mg adatom at an A step (with a square microfacet) of Rh(111)", "series": ["Adatoms at an A step (with a square microfacet) of Rh(111), in which the adatom changes", "Mg adatoms at an A step (with a square microfacet) of metals' close-packed faces, in which the substrate's metal changes"], "substrate": "The cell has Rh₈₀ and one adatom, in 10.69 × 11.02 Å at 90°, and is 24.1 Å high. It was cut from the fcc crystal (a = 3.780 Å in PBEsol), with close-packed rows along x, and its lowest 40 atoms are held. The slab is the vicinal (3 2 2) face, whose straight steps have no kinks and lie only four or five rows apart. The clean slab was relaxed in each semilocal method, also from one random shake, which found nothing lower by over 0.02 eV. No other reconstruction was tried, whatever the real face does.", "method": {"PBEsol": "Plane-wave PAW in the DFT code, with a cutoff of 420 eV (the middle of a smooth one), 3 × 3 k-points centred on Γ, Gaussian smearing of 0.15 eV extrapolated to zero, and a dipole correction. Sites and saddles were run without spin, unless a test of each found a lower magnetic state. Each site and saddle is converged to 0.03 eV/Å on DFT's own forces, and each saddle's DFT curvature along its path is negative or nearly zero, unless a doubt says otherwise. Forces had an SCF tolerance of 1e-6 eV an atom, which is looser than the default. Each energy had the default, and the program's search for lower electronic states. In a magnetic slab that search keeps the order of the slab's moments.", "r²SCAN+rVV10": "Converged in the same way at its own lattice constant (+0.2%), with a cutoff of 450 eV. Its points began at PBEsol's, and it had no search of its own for other sites or paths.", "RPBE": "Converged in the same way at its own lattice constant (+1.9%), with a cutoff of 420 eV. Its points began at PBEsol's, and it had no search of its own for other sites or paths.", "search": "The learned potential PET-MAD-S v1.6.0 and then PET-OMAD-S v1.0.0, corrected to this case's 32 PBEsol points, proposed the structures. From 18 unlike places it found 5 sites and traced 4 paths between sites, and 3 exchanges with one surface atom, of which DFT followed the lowest if it came within about 0.6 eV of the hops. Every energy here is DFT's, but which sites a saddle joins, and the stability of each point in other directions, rest on that corrected potential.", "left_out": "The energies have no zero-point or thermal part, and no spin–orbit coupling. The cell is neutral, and the surface has no defects but those named."}, "known_errors": ["Against 5 measured barriers along steps, r²SCAN+rVV10's median error is 35% (0.27 eV), and against 10 measured Ehrlich–Schwoebel barriers it is 0.15 eV (120% of their mean size), with 0.68 eV the worst. PBEsol's are 39% and 136%, and RPBE's 30% and 98%. Always guessing the median measured value would err by 18% and 0.05 eV (44%), so both miss our marks. It was noticed afterwards that one measured descent probably counts from a trap at the step's brink. Counted so, r²SCAN+rVV10's median error falls to 0.10 eV (85%), which still misses. Real steps have kinks, at which descent can be easier. On flat faces, mostly of metals, r²SCAN+rVV10's barriers have a median error of 26% against 87 measurements, which misses our mark of 20%.", "Against 26 measured adsorption energies of metal atoms, nearly all on metals, r²SCAN+rVV10's median error is 26% (0.53 eV; always guessing the measured median gives 15%), and it binds too strongly in 21. That misses our mark of 10%.", "A harder search from other starts, begun on another potential, was made for 7 random cases of this sort (1 slower one had not ended, and may do worse). It changed none of 27 barriers by over 0.03 eV, and 1 more had a value in only one of the searches. Rearranged structures are only met by chance, and it met one over 0.1 eV below the usual search's lowest in none of those cases.", "In 4 random cases at steps, one more layer with a finer k-mesh and more vacuum changed barriers by a mean of 0.02 eV (4% of their mean size) and at most 0.05 eV, and adsorption energies by a mean of 0.01 eV (1% or less of their mean size) and at most 0.01 eV. It changed one case's Ehrlich–Schwoebel barriers by more, from +0.09 to -0.06 eV by a hop, and from -0.07 to -0.16 by exchange. Wider terraces weren't tried. "], "meanings": "An adsorption energy is from the clean slab and the free atom, and is negative where the atom binds. The terrace's hop runs along the step, between the first and second rows behind the edge's own. A barrier for descending counts from the lowest site at the brink, or from the terrace's if the brink has none. An Ehrlich–Schwoebel barrier is the descent's saddle less that of the terrace's hop. In an exchange the adatom takes the place of an atom of the edge, and pushes it out to the step's foot. Exchange on the terrace and along the foot isn't covered, though on some (100) faces it is the terrace's easier move.", "doubts": ["Some of these results are doubtful; see the notes after them."], "energies_eV": {"barrier for hopping on the terrace": {"PBEsol": 0.082, "r²SCAN+rVV10": 0.083, "RPBE": 0.079}, "barrier for hopping along the step's foot": {"PBEsol": 0.296, "r²SCAN+rVV10": 0.305, "RPBE": 0.293}, "barrier for descending by a hop": {"PBEsol": 0.456, "r²SCAN+rVV10": 0.449, "RPBE": 0.398}, "Ehrlich–Schwoebel barrier, by a hop": {"PBEsol": 0.462, "r²SCAN+rVV10": 0.488, "RPBE": 0.396}, "barrier for descending by exchange": {"PBEsol": 1.015, "r²SCAN+rVV10": 0.92, "RPBE": 0.796}, "Ehrlich–Schwoebel barrier, by exchange": {"PBEsol": 1.021, "r²SCAN+rVV10": 0.96, "RPBE": 0.794}, "energy at the step's foot, from the terrace": {"PBEsol": -0.885, "r²SCAN+rVV10": -0.9, "RPBE": -0.803}, "adsorption energy at the step's foot": {"PBEsol": -3.614, "r²SCAN+rVV10": -3.733, "RPBE": -2.881}}, "agreement_between_methods": ["The barrier for hopping along the step's foot spans 0.012 eV among these 3 methods, or 4% of their mean size.", "The adsorption energy at the step's foot spans 0.852 eV among these 3 methods, or 25% of their mean size.", "Of descent by a hop and descent by exchange, descent by a hop is lower in PBEsol, r²SCAN+rVV10 and RPBE.", "They agree on the sign of each energy that more than one of them gives."], "rates_per_second": {"about": "At 25, 100, 250 and 400 °C, for crossing one copy of that saddle from the site that its barrier counts from, by transition-state theory with no tunnelling or recrossing. Every method takes PBEsol's prefactors, which treat the adatom alone, on a held slab, as a quantum harmonic oscillator. The prefactors haven't been checked against measurements, and an error of 0.1 eV in a barrier changes a rate 49-fold at 25 °C and 5.6-fold at 400 °C.", "hopping on the terrace": {"prefactor": "2.6e12, 2.6e12, 2.6e12, 2.6e12 (from vibrations of 3.4, 3.5 and 8.5 THz at the site, and 4.7 and 8.6 THz across the saddle)", "note": "The barrier is under 3 kT from 100 °C in PBEsol, r²SCAN+rVV10 and RPBE. The motion is then no longer by separate hops, and the rate is only a scale.", "PBEsol": "1.1e11, 2.0e11, 4.2e11, 6.2e11", "r²SCAN+rVV10": "1.0e11, 1.9e11, 4.1e11, 6.1e11", "RPBE": "1.2e11, 2.2e11, 4.4e11, 6.6e11", "fastest_over_slowest": "1.2, 1.1, 1.1, 1.1"}, "hopping along the step's foot": {"prefactor": "4.8e12, 4.8e12, 4.8e12, 4.8e12 (from vibrations of 4.1, 5.7 and 7.8 THz at the site, and 4.6 and 8.5 THz across the saddle)", "PBEsol": "4.8e7, 4.8e8, 6.7e9, 2.9e10", "r²SCAN+rVV10": "3.4e7, 3.6e8, 5.5e9, 2.5e10", "RPBE": "5.4e7, 5.3e8, 7.2e9, 3.0e10", "fastest_over_slowest": "1.6, 1.5, 1.3, 1.2"}, "descending by a hop": {"prefactor": "2.2e12, 2.2e12, 2.1e12, 2.1e12 (from vibrations of 2.1, 4.0 and 8.4 THz at the site, and 4.3 and 7.8 THz across the saddle)", "PBEsol": "4.2e4, 1.5e6, 8.7e7, 8.3e8", "r²SCAN+rVV10": "5.6e4, 1.9e6, 1.0e8, 9.3e8", "RPBE": "4.1e5, 9.1e6, 3.1e8, 2.2e9", "fastest_over_slowest": "9.6, 6.1, 3.6, 2.7"}, "descending by exchange": {"prefactor": "2.6e12, 2.6e12, 2.6e12, 2.6e12 (assumed to be that for hopping on the terrace, so these rates may be tenfold off or more)", "PBEsol": "1.8e-5, 5.0e-2, 4.3e2, 6.5e4", "r²SCAN+rVV10": "7.2e-4, 9.6e-1, 3.5e3, 3.3e5", "RPBE": "9.0e-2, 4.6e1, 5.5e4, 2.8e6", "fastest_over_slowest": "5.0e3, 9.1e2, 1.3e2, 44"}}, "sites_and_saddles_in_PBEsol": {"terrace site": {"nearest_neighbours_A": "2 Rh at 2.58, 1 Rh at 2.59", "distance_beyond_the_edge's_row_A": -2.98, "height_over_the_edge's_row_A": 2.1, "most_displaced_atom_of_the_slab": "Rh, by 0.05 Å", "adatom's_Bader_charge_e": 1.22, "adatom's_Hirshfeld_moment_muB": 0.0, "change_in_the_work_function_eV": -0.79, "atoms_around_the_adatom_A": "Mg 0.00 0.00 0.00; Rh -1.38 -1.15 -1.86; Rh 1.38 -1.15 -1.86; Rh 0.00 1.17 -2.31; Rh 0.00 -3.34 -1.45; Rh -2.67 1.13 -2.30; Rh 2.68 1.13 -2.30; Rh 0.00 -0.80 -4.12"}, "saddle on the terrace": {"energy_over_the_terrace_site_eV": 0.082, "nearest_neighbours_A": "2 Rh at 2.51", "distance_beyond_the_edge's_row_A": -3.4, "height_over_the_edge's_row_A": 2.13, "most_displaced_atom_of_the_slab": "Rh, by 0.07 Å", "adatom's_Bader_charge_e": 1.21, "adatom's_Hirshfeld_moment_muB": 0.0, "change_in_the_work_function_eV": -0.8, "adatom's_rough_share_of_the_motion_along_the_path": 0.98, "atoms_around_the_adatom_A": "Mg 0.00 0.00 0.00; Rh 0.65 -1.60 -1.81; Rh -0.75 0.76 -2.28; Rh 1.95 0.71 -2.22; Rh -2.05 -1.53 -1.78; Rh 3.30 -1.54 -1.81; Rh 0.61 3.00 -2.70; Rh -0.72 -3.77 -1.40; Rh -3.40 0.71 -2.25"}, "site at the brink": {"energy_over_the_terrace_site_eV": 0.089, "nearest_neighbours_A": "2 Rh at 2.55, 1 Rh at 2.71", "distance_beyond_the_edge's_row_A": -1.69, "height_over_the_edge's_row_A": 2.11, "most_displaced_atom_of_the_slab": "Rh, by 0.05 Å", "adatom's_Bader_charge_e": 1.19, "adatom's_Hirshfeld_moment_muB": 0.0, "change_in_the_work_function_eV": -0.82, "atoms_around_the_adatom_A": "Mg 0.00 0.00 0.00; Rh 1.38 0.14 -2.14; Rh -1.38 0.14 -2.14; Rh 0.00 -2.09 -1.72; Rh 0.00 2.38 -2.56; Rh 2.68 -2.07 -1.73; Rh -2.68 -2.07 -1.73"}, "saddle of the descent by a hop": {"energy_over_the_terrace_site_eV": 0.545, "nearest_neighbours_A": "2 Rh at 2.54", "distance_beyond_the_edge's_row_A": 0.77, "height_over_the_edge's_row_A": 1.99, "most_displaced_atom_of_the_slab": "Rh, by 0.05 Å", "adatom's_Bader_charge_e": 1.03, "adatom's_Hirshfeld_moment_muB": 0.0, "change_in_the_work_function_eV": -0.87, "adatom's_rough_share_of_the_motion_along_the_path": 0.99, "atoms_around_the_adatom_A": "Mg 0.00 0.00 0.00; Rh -1.38 0.38 -2.10; Rh 1.38 0.38 -2.10; Rh 0.00 2.56 -2.49; Rh -1.34 -1.67 -3.75; Rh 1.34 -1.67 -3.75; Rh 0.00 0.59 -4.30"}, "saddle of the descent by exchange": {"energy_over_the_terrace_site_eV": 1.103, "nearest_neighbours_A": "1 Rh at 2.52, 1 Rh at 2.54, 1 Rh at 2.70, 1 Rh at 2.88", "distance_beyond_the_edge's_row_A": -0.62, "height_over_the_edge's_row_A": 1.51, "most_displaced_atom_of_the_slab": "Rh, by 1.36 Å, with its neighbours 1 Rh at 2.38, 1 Rh at 2.42, 1 Mg at 2.52, 1 Rh at 2.75, 1 Rh at 2.83 Å", "adatom's_Bader_charge_e": 1.28, "adatom's_Hirshfeld_moment_muB": 0.0, "change_in_the_work_function_eV": -0.53, "adatom's_rough_share_of_the_motion_along_the_path": 0.31, "atoms_around_the_adatom_A": "Mg 0.00 0.00 0.00; Rh -0.95 -2.04 -1.15; Rh 1.15 1.39 -1.79; Rh -1.57 1.34 -1.74; Rh 2.40 -0.90 -1.31; Rh -3.04 -0.83 -1.28; Rh 1.10 -0.67 -3.51; Rh -1.54 -0.69 -3.47; Rh -0.23 3.56 -2.19"}, "site at the step's foot": {"energy_over_the_terrace_site_eV": -0.885, "nearest_neighbours_A": "2 Rh at 2.66, 1 Rh at 2.71, 2 Rh at 2.76", "distance_beyond_the_edge's_row_A": 2.4, "height_over_the_edge's_row_A": 0.12, "most_displaced_atom_of_the_slab": "Rh, by 0.03 Å", "adatom's_Bader_charge_e": 1.38, "adatom's_Hirshfeld_moment_muB": 0.0, "change_in_the_work_function_eV": -0.38, "atoms_around_the_adatom_A": "Mg 0.00 0.00 0.00; Rh 1.36 0.30 -2.26; Rh -1.36 0.30 -2.26; Rh 0.00 -1.97 -1.86; Rh 1.34 2.34 -0.57; Rh -1.34 2.34 -0.57; Rh 0.00 2.57 -2.78; Rh 2.68 -1.95 -1.88; Rh -2.68 -1.95 -1.88"}, "saddle along the step's foot": {"energy_over_the_terrace_site_eV": -0.589, "nearest_neighbours_A": "1 Rh at 2.49, 1 Rh at 2.75, 2 Rh at 2.81", "distance_beyond_the_edge's_row_A": 2.77, "height_over_the_edge's_row_A": 0.08, "most_displaced_atom_of_the_slab": "Rh, by 0.12 Å", "adatom's_Bader_charge_e": 1.33, "adatom's_Hirshfeld_moment_muB": 0.0, "change_in_the_work_function_eV": -0.44, "adatom's_rough_share_of_the_motion_along_the_path": 0.99, "atoms_around_the_adatom_A": "Mg 0.00 0.00 0.00; Rh 0.00 0.71 -2.39; Rh 0.00 2.68 -0.62; Rh -1.35 -1.59 -1.89; Rh 1.35 -1.59 -1.89; Rh -2.68 0.66 -2.26; Rh 2.68 0.66 -2.26; Rh -2.66 2.68 -0.61; Rh 2.66 2.68 -0.61; Rh 0.00 -3.87 -1.46"}}, "clean_surface": {"work_function_eV": {"PBEsol": 5.1, "r²SCAN+rVV10": 5.03, "RPBE": 4.79}, "largest_Hirshfeld_moment_of_an_atom_muB": {"PBEsol": 0.0, "r²SCAN+rVV10": 0.74, "RPBE": 0.0}}, "free_atom": {"moment_muB": {"PBEsol": 0.0, "r²SCAN+rVV10": 0.0, "RPBE": 0.0}}, "notes_on_the_results": {"doubts": ["The clean slab is magnetic in r²SCAN+rVV10 (up to 0.74 μB on an atom), but not in PBEsol and RPBE. That magnetism may be an error of the functional, which its values then carry."]}, "run_times": ["r²SCAN+rVV10 relaxation of a bulk metal in the DFT code (1 atoms): 9 s on 8 vCPUs (AMD EPYC).", "r²SCAN+rVV10 relaxation of a clean slab (80 atoms): 2,381 s on 16 vCPUs (AMD EPYC).", "PBEsol relaxation of a bulk metal in the DFT code (1 atoms): 8 s on 8 vCPUs (AMD EPYC).", "PBEsol relaxation of a clean slab, 2 runs (80 atoms): 177 to 420 s each on 16 vCPUs (AMD EPYC).", "search for sites and paths on the learned potential PET-MAD-S v1.6.0 (81 atoms): 456 s on 8 vCPUs (AMD EPYC).", "PBEsol single points that steer the search in the DFT code, 4 runs (81 atoms): 13 to 18 s each on one H100.", "search for sites and paths on the learned potential PET-OMAD-S v1.0.0, corrected to the DFT points so far, 2 runs (81 atoms): 227 to 271 s each on 8 vCPUs (AMD EPYC).", "PBEsol points that settle a minimum, and its search for lower states, in the DFT code, 3 runs (81 atoms): 26 to 36 s each on one H100.", "PBEsol points that settle a saddle, and its search for lower states, in the DFT code, 4 runs (81 atoms): 32 to 69 s each on one H100.", "PBEsol single point of a clean slab, with the search for lower states, in the DFT code (80 atoms): 501 s on 16 vCPUs (AMD EPYC).", "PBEsol states of a free atom in the DFT code (1 atoms): 6 s on 8 vCPUs (AMD EPYC).", "PBEsol single points for the adatom's vibrations in the DFT code, 6 runs (81 atoms): 21 to 29 s each on one H100.", "r²SCAN+rVV10 single point of a clean slab, with the search for lower states, in the DFT code (80 atoms): 631 s on 16 vCPUs (AMD EPYC).", "r²SCAN+rVV10 states of a free atom in the DFT code (1 atoms): 36 s on 8 vCPUs (AMD EPYC).", "r²SCAN+rVV10 points that settle a minimum, and its search for lower states, in the DFT code, 3 runs (81 atoms): 42 to 56 s each on one H100.", "r²SCAN+rVV10 points that settle a saddle, and its search for lower states, in the DFT code, 4 runs (81 atoms): 52 to 65 s each on one H100.", "RPBE relaxation of a bulk metal in the DFT code (1 atoms): 8 s on 8 vCPUs (AMD EPYC).", "RPBE relaxation of a clean slab, 2 runs (80 atoms): 194 to 525 s each on 16 vCPUs (AMD EPYC).", "RPBE single point of a clean slab, with the search for lower states, in the DFT code (80 atoms): 476 s on 16 vCPUs (AMD EPYC).", "RPBE states of a free atom in the DFT code (1 atoms): 7 s on 8 vCPUs (AMD EPYC).", "RPBE points that settle a minimum, and its search for lower states, in the DFT code, 3 runs (81 atoms): 31 to 40 s each on one H100.", "RPBE points that settle a saddle, and its search for lower states, in the DFT code, 4 runs (81 atoms): 35 to 48 s each on one H100."]}